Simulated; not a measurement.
{"formula": "HfZr3In2C2", "space_group": "P3m1", "property": "plasma frequency and Fermi velocity", "method": {"name": "r²SCAN", "program": "The DFT code and BoltzTraP2 26.3.1", "known_error": "In our tests on 28 metals, its plasma frequencies missed the measured ones by 13% in the median and were mostly too high, most of all in the magnets Fe and FeSn, at 1.7 and 2.6 times the measured."}, "notes": ["BoltzTraP2 interpolated the bands from 182 irreducible k-points. The sums over the Fermi surface are at 300 K, without spin–orbit coupling. The plasma frequency is Drude's, unscreened. All electrons are taken to have one mean free path λ, which isn't calculated. Correlations that make electrons heavier are left out."], "structure": {"cell": {"a": 3.351, "c": 14.979}, "sites": [["Hf", "1a", 0, 0, 0], ["Zr", "1a", 0, 0, 0.3341], ["Zr", "1b", "1/3", "2/3", 0.4996], ["Zr", "1b", "1/3", "2/3", 0.8364], ["In", "1a", 0, 0, 0.6683], ["In", "1b", "1/3", "2/3", 0.166], ["C", "1c", "2/3", "1/3", 0.4169], ["C", "1c", "2/3", "1/3", 0.9209]], "relaxed_in": "r²SCAN", "starting_structure": "a calculated one from the Open Quantum Materials Database"}, "values": {"plasma_frequency_eV": 3.8, "rms_fermi_velocity_1e5_m_per_s": 6.27, "resistivity_times_mean_free_path_1e-16_ohm_m2": 22.1, "lowest_plasma_frequency_eV": 1.57, "highest_plasma_frequency_eV": 4.52, "resistivity_times_mean_free_path_along_best_axis_1e-16_ohm_m2": 16.1, "resistivity_times_mean_free_path_along_worst_axis_1e-16_ohm_m2": 88.7}, "ground_state": {"method": "r²SCAN", "program": "dft", "energy_above_hull_meV_per_atom": 1, "magnetic_order": "none"}, "notes_on_the_results": {"notes": ["The plasma frequency is 4.52 eV in the ab plane and 1.57 along c, with a root mean square of 3.80. On their own k-mesh, these sums have 0.26 states per eV and atom at the Fermi level.", "The resistivity times λ is 16.1 × 10⁻¹⁶ Ω m² in the ab plane and 88.7 along c, with a harmonic mean of 22.1."]}, "run_times": {"this_property": ["r²SCAN single point with band energies (8 atoms, 432 k-points, bands at 88 k-points): 26 s on 4 vCPUs (AMD EPYC).", "r²SCAN single point with band energies, 2 runs (8 atoms, 432 k-points): 13 s (bands at 182 k-points) and 15 s (bands at 320 k-points) on 16 vCPUs (AMD EPYC).", "BoltzTraP2, band interpolation and Boltzmann transport, 2 runs (8 atoms, 5 bands): 6 s (182 irreducible k-points) and 7 s (88 irreducible k-points) on 4 vCPUs (AMD EPYC).", "Together these used 10 vCPU-minutes."]}}